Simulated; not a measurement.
{"formula": "In8Ga6Sn", "space_group": "R-3", "property": "electric field gradients and quadrupole couplings", "method": {"name": "r²SCAN", "program": "dft", "known_error": "In our tests on 74 crystals, 83 quadrupole couplings of various elements lay typically 10% from the measured ones, and within 25% four times in five, though small ones can be far off."}, "notes": ["The gradients are for atoms at rest. Vzz is the tensor's principal value of largest size. A coupling is the size of eQVzz/h, for the isotope's tabulated quadrupole moment Q (Stone, IAEA, INDC(NDS)-0833, 2021). A site's number counts its element's sites in the structure's order.", "Spin–orbit coupling is left out, which can move the gradients at and beside In and Sn. In our tests it moved some heavy elements' by next to nothing, and Bi's in Bi₂Se₃ by over half.", "The remaining notes are on the crystal's structure and ground state.", "r²SCAN puts grey tin, the reference for Sn, about 0.1 eV per atom too far below white tin, the metal (against the real difference in Mehl et al., arXiv:2010.07168). So a metal's formation energy can be about 0.1 eV too high for each Sn atom, as our fit to measured intermetallics also finds, with a wide scatter. That changes its energy above the hull only where elemental Sn is a competing phase."], "caution": "Some of these results are doubtful; see the notes after them.", "values": {"sites": {"In1": {"Vzz_1e21_V_per_m2": null}, "In2": {"Vzz_1e21_V_per_m2": -2.43, "asymmetry": 0.25, "isotope": "115In", "quadrupole_coupling_size_MHz": 45.3, "highest_NQR_line_MHz": 7.51}, "Ga": {"Vzz_1e21_V_per_m2": -2.57, "asymmetry": 0.33, "Vzz_axis": "at 18° to its shortest bond (to Ga)", "isotope": "69Ga", "quadrupole_coupling_size_MHz": 10.6, "highest_NQR_line_MHz": 5.4}, "Sn": {"Vzz_1e21_V_per_m2": 0.42, "asymmetry": 0.0}}}, "structure": {"cell": {"a": 9.323, "c": 14.266}, "sites": [["In", "6c", 0, 0, 0.2204], ["In", "18f", 0.0221, 0.3828, 0.5722], ["Ga", "18f", 0.0052, 0.1757, 0.4092], ["Sn", "3a", 0, 0, 0]], "relaxed_in": "r²SCAN", "starting_structure": "a calculated one from the Alexandria database"}, "ground_state": {"method": "r²SCAN", "program": "dft", "energy_above_hull_meV_per_atom": 73, "magnetic_order": "none"}, "notes_on_the_results": {"notes": ["In 10²¹ V/m², Vzz comes out as +0.03 (asymmetry 0.00) at In1. That isn't given as a value, since it changes much with the k-points.", "At Ga, a coarser mesh of k-points changes the gradient by 7%.", "By Löwdin's projections, Ga's p orbital along the axis of Vzz holds 0.64 electrons, and the two across it 0.60 each on average. These counts move charge from anions to cations, so they compare only between sites with like neighbours, and to about 0.03 electron. In our tests an imbalance of under 0.2 electron followed the gradient poorly.", "At In2 and Sn, a coarser mesh of k-points may change the gradient by up to a quarter, or by 0.04 × 10²¹ V/m² where it is small."]}, "run_times": {"this_property": ["r²SCAN single point with electric field gradients, 2 runs (15 atoms): 11 s (7×7×7 k-mesh) and 22 s (648 k-points) on 16 vCPUs (AMD EPYC).", "r²SCAN single point (15 atoms, 7×7×7 k-mesh): 22 s on 16 vCPUs (AMD EPYC).", "Together these used 15 vCPU-minutes."]}}